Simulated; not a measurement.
{"formula": "La2(CN2)NBr", "space_group": "Cmmm", "property": "orbital make-up of the electronic states", "method": {"name": "r²SCAN, with Löwdin's projections of the states", "program": "our DFT code", "known_error": "In our tests on 61 crystals, our DFT code and VASP agreed within 0.05 eV on a centre and 1 point on a share nine times in ten, but another choice of orbitals often changes a share by 10 to 60% of itself, and typically moves a centre by 0.1 eV, or by 0.3 for an early metal's d and 0.7 for a metal's p."}, "notes": ["Our DFT code projects the states on free atoms' orbitals, made orthogonal by Löwdin's method, and our own script averages over energy, so counts and shares are approximate.", "A shell's centre is the mean energy of the middle 80% of its filled states, over all its element's atoms, and its marks are the means around their 10% and 90% points. Its count includes its share of the bonds, so a formally empty shell has one too.", "What a shell has below the lowest energy that is counted, as in the 2s bands of N, O and F, is left out, so its count can be short.", "Energies are from the valence-band top, and states are counted down to −12 eV. A shell may have gaps between its marks, so its centre is a mean and needn't be a level. Weight in a distant band can pull a mark far out, and the centre too.", "The shares of the highest filled and the lowest empty state are means over any states that are degenerate with them. Those within 0.3 eV can differ, since a flatter band nearby can outweigh that state.", "The rest of the states lies in shells that aren't named, such as most elements' outer s, or in no orbital, as between the atoms. Most metals' empty p shells aren't projected on, so their neighbours' counts and shares take in part of that weight.", "The d shell of La is wide enough to take in part of the neighbours' states, so its weight in the filled states can be too high.", "The f shell of La is empty in the free atom, so its count is mixed in from other states, and its weight in the filled states depends much on the projection.", "r²SCAN puts the empty f levels of La too low, so their share of the lowest empty states can be too high.", "These states are calculated without spin–orbit coupling, which would split Br 4p.", "The remaining notes are on the crystal's structure and ground state.", "The gap in r²SCAN is typically 20 to 30% too narrow, by our tests."], "structure": {"cell": {"a": 9.714, "b": 13.653, "c": 3.97}, "sites": [["La", "4g", 0.2165, 0, 0], ["La", "4j", 0, 0.3634, 0.5], ["C", "4e", 0.25, 0.25, 0], ["N", "4h", 0.3463, 0, 0.5], ["N", "8p", 0.1739, 0.3219, 0], ["Br", "4j", 0, 0.1258, 0.5]], "relaxed_in": "r²SCAN", "starting_structure": "a calculated one, made by putting other elements into a structure from the Materials Project or the Crystallography Open Database and relaxing it with the learned potential PET-OMat"}, "values": {"filled_shells": {"La 5d": {"electrons_per_atom": 1.5, "centre_eV": -2.92, "lower_mark_eV": -8.3, "upper_mark_eV": -0.9}, "La 4f": {"electrons_per_atom": 0.2, "centre_eV": -1.69, "lower_mark_eV": -6.3, "upper_mark_eV": -0.5}, "C 2p": {"electrons_per_atom": 1.9, "centre_eV": -5.7, "lower_mark_eV": -6.0, "upper_mark_eV": -5.1}, "N 2p": {"electrons_per_atom": 3.8, "centre_eV": -3.0, "lower_mark_eV": -6.3, "upper_mark_eV": -0.8}, "Br 4p": {"electrons_per_atom": 5.4, "centre_eV": -3.39, "lower_mark_eV": -4.3, "upper_mark_eV": -2.5}}, "shares_within_0.3_eV_of_the_valence_band_top_percent": {"N 2p": 76, "La 5d": 9, "La 4f": 9, "the rest": 4}, "shares_within_0.3_eV_of_the_conduction_band_bottom_percent": {"La 5d": 67, "La 4f": 13, "N 2p": 7, "C 2p": 3, "Br 4p": 2, "the rest": 8}, "shares_of_the_highest_filled_state_percent": {"N 2p": 80, "La 4f": 10, "La 5d": 5, "the rest": 5}, "shares_of_the_lowest_empty_state_percent": {"La 5d": 73, "La 4f": 7, "C 2p": 6, "N 2p": 5, "Br 4p": 1, "the rest": 8}}, "ground_state": {"method": "r²SCAN", "program": "our DFT code", "energy_above_hull_meV_per_atom": 0, "magnetic_order": "none"}, "run_times": {"this_property": ["Our DFT code, r²SCAN single point with density of states (14 atoms, 112 k-points, 686-point k-mesh for the density of states): 38 s on 16 vCPUs (Intel Xeon)."]}}